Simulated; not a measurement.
{"formula": "Y2Mo3Ge4", "space_group": "Pnma", "property": "core-level shift in X-ray photoemission", "of": {"line": "Mo 3d", "reference": "molybdenum, in space group 229"}, "method": {"name": "r²SCAN without spin–orbit coupling, with a core electron lifted to the Fermi level on one atom in a supercell of 72 atoms, and the valence electrons relaxed (ΔSCF). Our own script subtracts the reference crystal's result", "program": "VASP 6.6.1", "known_error": "In our tests on 43 lines of metals it missed the measured shifts by 0.3 eV on average, and Pd's and Pt's in intermetallics were about 0.6 too high."}, "notes": ["The sites of Mo are numbered as the structure lists them, and a value without a site is the mean over its atoms.", "A positive shift is a higher binding energy than the reference's. The initial-state part is from the level's depth in the ground state, and the screening part is positive where the hole is screened less well than in the reference. Satellites, vibrations and surfaces are left out.", "The level's depth is from the crystal's own cell, and the screening part from two runs of the supercell with the same settings, with the hole and without. There the hole's atom is a species of its own, and the others may have softer PAW files.", "The reference was calculated at its measured structure."], "caution": "The crystal's structure or ground state is in some doubt; see the notes after the results.", "values": {"binding_energy_from_the_fermi_level_eV": 227.58, "binding_energy_shift_eV": -0.32, "initial_state_part_eV": -0.06, "screening_part_eV": -0.25, "binding_energy_from_the_fermi_level_by_site_eV": {"Mo1": 227.67, "Mo2": 227.54}, "binding_energy_shift_by_site_eV": {"Mo1": -0.23, "Mo2": -0.36}, "initial_state_part_by_site_eV": {"Mo1": 0.01, "Mo2": -0.1}, "screening_part_by_site_eV": {"Mo1": -0.24, "Mo2": -0.26}, "counted_from": "the Fermi level", "reference_counted_from": "the Fermi level"}, "structure": {"cell": {"a": 6.896, "b": 13.11, "c": 7.056}, "sites": [["Y", "8d", 0.0087, 0.0927, 0.1698], ["Mo", "4c", 0.1667, 0.25, 0.5056], ["Mo", "8d", 0.1686, 0.6268, 0.3418], ["Ge", "4c", 0.0317, 0.25, 0.8656], ["Ge", "4c", 0.3109, 0.25, 0.1399], ["Ge", "8d", 0.1681, 0.0481, 0.5467]], "relaxed_in": "r²SCAN", "starting_structure": "a calculated one from the Materials Cloud three-dimensional crystals database, as copied in the data set Massive Atomic Diversity"}, "ground_state": {"method": "r²SCAN", "program": "our DFT code", "energy_above_hull_meV_per_atom": 0, "magnetic_order": "none"}, "notes_on_the_results": {"notes": ["The remaining notes are on the crystal's structure and ground state.", "Learned potentials relaxed some other structures of this formula and put them higher, and DFT didn't calculate them, so one may still be lower."]}, "run_times": {"this_property": ["VASP, r²SCAN ground state with its core levels, 2 runs: 26 s (1 atom, 24×24×24 k-mesh) and 25 min (36 atoms, 144 k-points) on 16 vCPUs (AMD EPYC).", "VASP, r²SCAN ΔSCF core-level binding energy from a ground state and a core-hole run, 3 runs: from 4.3 min (27 atoms, 4×4×4 k-mesh) to 50 min (72 atoms, 32 k-points) on 16 vCPUs, summing to 1.7 h.", "Together these used 35 vCPU-hours.", "Its runs, timed or not, include those on its reference."]}}